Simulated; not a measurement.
{"formula": "Cs2CdTiS4", "space_group": "Fddd", "property": "refractive index and optical absorption", "method": {"name": "r²SCAN+rVV10 by independent particles, moved to HSE06's gap, without excitons, local fields, phonons or spin–orbit coupling", "program": "dft", "known_error": "In our tests on 54 crystals with direct gaps over 1.2 eV, it missed the refractive index measured below the gap by 3% on average, while Abbe numbers were about a quarter too high, and absorption near the edge was often only half the measured."}, "notes": ["The onsets share the error of HSE06's gap. In our tests on 150 semiconductors to which it gave 1 to 4 eV, HSE06 missed the measured gap by 0.3 eV on average, and was up to about 1 eV too narrow in ionic ones.", "Coordinates of k are in the reciprocal axes of the conventional cell.", "The remaining notes are on the crystal's structure and ground state.", "The gap in r²SCAN+rVV10 is typically 20 to 30% too narrow, by our tests."], "structure": {"origin_choice": 2, "cell": {"a": 5.975, "b": 13.914, "c": 24.351}, "sites": [["Cs", "16g", 0.125, 0.125, 0.3012], ["Cd", "8a", 0.125, 0.125, 0.125], ["Ti", "8b", 0.125, 0.125, 0.625], ["S", "32h", 0.094, 0.2786, 0.8218]], "relaxed_in": "r²SCAN+rVV10", "starting_structure": "a calculated one from the Alexandria database"}, "values": {"refractive_index_at_long_wavelengths": 2.06, "electronic_permittivity": 4.26, "refractive_index_at_589_nm": 2.16, "refractive_index_at_589_nm_by_polarisation": {"along a": 2.23, "along b": 2.14, "along c": 2.12}, "birefringence_at_long_wavelengths": 0.1, "birefringence_at_589_nm": 0.116, "abbe_number": 14, "onset_of_direct_absorption_at_1_per_μm_eV": 3.51, "onset_above_band_gap_eV": 0.18, "onset_of_direct_absorption_at_10_per_μm_eV": 3.81, "direct_absorption_at_589_nm_per_μm": 0, "efficiency_of_an_ideal_solar_cell_0.5_μm_thick_by_direct_absorption_percent": 1.1}, "ground_state": {"method": "r²SCAN+rVV10", "program": "dft", "energy_above_hull_meV_per_atom": 32, "magnetic_order": "none"}, "notes_on_the_results": {"notes": ["Every transition is moved up by 0.80 eV, which makes the least direct gap 3.51 eV, as in HSE06. The band gap in HSE06 is 3.33 eV, and without phonons nothing is absorbed between the two.", "The transition across r²SCAN+rVV10's least direct gap, at a point near k = (0.51, 0.04, 0.01), is weak: its Kane energy 2|p|²/m is 0.41 eV, as a mean over polarisations (0.00 along a, 1.2 along b and 0.00 along c). The first transition at that point whose mean Kane energy is 1 eV or more lies 0.54 eV higher.", "Some polarisation reaches 1 per μm at 3.51 eV, and at 3.67 eV all of them do, a spread of 0.16 eV. By axis, it is first reached at 3.64 eV along a, 3.51 eV along b and 3.67 eV along c.", "Up to 11 eV, the mean ε₂, smoothed by 0.1 eV, has peaks of 4.4 at 4.5 eV, 7.4 at 5.9 eV, 4.1 at 6.8 eV and 3.7 at 7.8 eV."]}, "run_times": {"this_property": ["HSE06 single point with band energies (16 atoms, 24 k-points, bands at 2 k-points): 27 s on 32 vCPUs (Intel Xeon).", "r²SCAN+rVV10 single point with independent-particle optics (16 atoms, 40 k-points, 172 bands, k·p interpolation between the k-points): 2.0 min on 4 vCPUs (Intel Xeon).", "r²SCAN+rVV10 single point with independent-particle optics (16 atoms, 40 k-points, 1 k-point for the optics, 47 empty bands): 74 s on 4 vCPUs (Intel Xeon).", "Together these used 27 vCPU-minutes."]}}